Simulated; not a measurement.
{"formula": "La3Se2S", "space_group": "P-3m1", "property": "optical response and colour of a metal", "method": {"name": "r²SCAN+rVV10", "program": "dft", "known_error": "In our tests on 21 metals, its reflectance near 633 nm missed the measured one by 4 percentage points in the median, but by 19 to 28 in copper, TiN and AuAl₂, and in an earlier test by 38 in VN."}, "notes": ["The spectrum is that of independent particles, without local fields or spin–orbit coupling. The free electrons' damping isn't calculated, but taken as 0.1 eV. The transitions between bands are smeared by 0.1 eV, and their lifetimes, which would smooth peaks and dips, are left out.", "A reflectance is a flat surface's at normal incidence, and the colour is that of its mirror reflection in daylight. They and ε are means over polarisations. The film is free-standing and has that mean ε, and the sunlight is AM1.5G. The sphere is far smaller than the wavelength, and a value for a range is a mean over photon energy. The dip is the lowest clear local minimum from 390 to 750 nm, and its place is only rough.", "r²SCAN+rVV10 misplaces the f levels of La, so the transitions from or to them are unreliable.", "The lowest plasmon is taken as the first energy at which ε₁ rises through zero with an ε₂ under 2, or under 5 if that zero is sharp. The strongest peak of energy loss can lie far higher. Over 8 eV ε₁ often grazes zero, so the plasmon can be many eV wide, and another zero could have counted. Its energy hasn't been tested against measurement."], "values": {"unscreened_plasma_energy_of_free_electrons_eV": 4.89, "polarisation_of_plasmon_and_onset": "none, as they are those of the mean ε", "lowest_plasmon_eV": 11.58, "interband_onset_eV": null, "reflectance_percent": {"450 nm": 18, "550 nm": 20, "633 nm": 48, "650 nm": 55}, "permittivity_at_633_nm": {"ε1": -2.1, "ε2": 2.3}, "dip_in_reflectance": {"wavelength_nm": 550, "reflectance_percent": 20}, "interband_ε2": {"0.5 eV": 19, "0.75 eV": 7.3, "1 eV": 3.9, "1.25 eV": 2.5, "1.5 eV": 2.3, "2 eV": 2.0, "3 eV": 1.8, "5 eV": 6.2}, "plasmonic_quality_−ε1/ε2_at_633_nm": 0.9, "colour_CIELAB": {"L*": 58, "a*": 16, "b*": 13, "C*": 21}, "sunlight_absorbed_by_an_opaque_piece_percent": 41, "daylight_through_a_10_nm_film_percent": 73, "width_of_hyperbolic_range_eV": 0.0, "absorption_of_a_small_sphere_in_water_um2_per_um3": {"400 to 700 nm": 39, "700 to 1350 nm": 15}, "mean_interband_ε2_from_800_to_2500_nm": 5.6}, "structure": {"cell": {"a": 4.251, "c": 10.393}, "sites": [["La", "1a", 0, 0, 0], ["La", "2d", "1/3", "2/3", 0.3446], ["Se", "2d", "1/3", "2/3", 0.829], ["S", "1b", 0, 0, 0.5]], "relaxed_in": "r²SCAN+rVV10", "starting_structure": "a calculated one from the Open Quantum Materials Database"}, "ground_state": {"method": "r²SCAN+rVV10", "program": "dft", "energy_above_hull_meV_per_atom": 3, "magnetic_order": "none"}, "notes_on_the_results": {"notes": ["The free electrons' plasma energy is 4.89 eV (4.9 across c and 5.0 along c). The mean ε₁ first rises through zero at 2.18 eV, but with an ε₂ of 2.6 that is too damped to count as a plasmon. With such a loss a zero counts only if its width is under a fifth of its energy, and this one's width is 0.64 eV. The lowest zero that is sharp, or has little loss, is the plasmon at 11.58 eV.", "Up to 8 eV, the mean ε₂ of the transitions between bands has local peaks of 3.7 at 2.4 eV and 9.1 at 6.0 eV. It is already over 1 at 0.3 eV, the lowest energy that is looked at, so no onset is given. A clear window, in which it stays under 1 just above the plasmon, is looked for only where the plasmon lies under 5 eV.", "Between 0.5 and 5 eV, a small sphere of it in water absorbs with its most prominent peak at 1.85 eV, where its cross-section for each volume is 83 μm² per μm³ and ε is −3.3 + 2.4i. The sphere's plasmon needs ε₁ near −3.5 and a small ε₂."]}, "run_times": {"this_property": ["r²SCAN+rVV10 single point with independent-particle optics (6 atoms, 450 k-points, 81 empty bands, k·p interpolation between the k-points): 20 min on 4 vCPUs (AMD EPYC)."]}}